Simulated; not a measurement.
{"material": "amorphous SiO₂/largely crystalline HfO₂ with an oxide layer of 75% Ta and 25% In", "family": "dipole layers between amorphous silica and largely crystalline hafnia", "design": {"dopant": "In", "codopant": "Ta", "share": 75}, "added_cations_1e14_per_cm2": {"In": 1.81, "Ta": 5.44}, "method": "Learned potentials made this structure. NEP89 quenched the two films, and PET-MAD relaxed them, and then, with every mass set to 25 u, melted the middle of the stack at 5000 K, held it at 3200 K for 4.5 ps, cooled it to 1400 K in 9 ps and then to 100 K, and relaxed it. r²SCAN at 500 eV (PAW, Γ point, dipole correction) then relaxed it for up to 12 steps, towards 0.12 eV/Å. Atoms tagged 0 stayed where the potentials put them, and those tagged 2 moved as one body. The undoped stacks' and crystalline oxides' values were calculated beforehand in the DFT code, with the same PAW files. A threshold shift is the vacuum step of a blank, which is the same stack with a layer of HfO₂, less this stack's.", "check_against_measurements": "This method missed its check: for six elements, differences between mean shifts were 0.32 V off, where 0.25 was allowed and predicting no change gives 0.44. That supports a large change's direction, and not its size. The other quantities are unchecked. No measured shift was compared for In.", "limits": "There is no silicon channel, gate metal or fixed charge, and the layer was put at the interface by hand. The potentials have no explicit long-range electrostatics. PET-MAD's energies favour large dipoles more than r²SCAN's do, so it probably exaggerates differences between layers. The slab's free faces can set its gap. The melt's height is fixed by an assumed volume for each oxide, which the added thickness mostly repeats.", "note": "This is one small glass. Its step scatters from glass to glass by 0.6 to 1.2 V, depending on the layer, so only the mean of many is a prediction. A state's shares are as the DFT code divides it among the atoms, and another division would give other shares.", "zero_of_the_shifts": "The blank only adds HfO₂ to HfO₂, which should shift nothing, yet its vacuum step lies 0.26 ± 0.05 V from that of the stack with no layer, for an unknown cause. So the zero of these shifts is unsure by about that much, and those from the blank were mostly more negative than the measured ones. This layer's mean shift is negative from the blank and positive from the stack with no layer, so the calculation doesn't show which way it moves a threshold.", "threshold_shift_of_all_cells_V": {"mean": -0.148, "standard_error": 0.063, "cells": 125, "mean_from_the_stack_with_no_layer": 0.108}, "r2SCAN": {"vacuum_step_hafnia_less_silica_eV": -0.886, "slab_gap_eV": 4.216, "highest_filled_state_shares": {"O": 0.96, "Si": 0.0, "Hf": 0.04, "Ta": 0.0, "In": 0.0}, "lowest_empty_state_shares": {"O": 0.4, "Si": 0.04, "Hf": 0.0, "Ta": 0.56, "In": 0.0}, "threshold_shift_V": -0.537, "largest_force_left_eV_per_angstrom": 0.053, "dopants": {"In": {"effective_coordination_number": 4.82, "oxygen_bond_angstrom": 2.118, "share_of_its_oxygens_on_Si": 0.0, "share_of_its_oxygens_on_Hf": 0.67}, "Ta": {"effective_coordination_number": 4.58, "oxygen_bond_angstrom": 1.907, "share_of_its_oxygens_on_Si": 0.38, "share_of_its_oxygens_on_Hf": 0.46}}, "Si_O_Si_bridges": 42, "oxygens_on_one_Si": 12, "O_O_bonds": 0}, "structure_from_the_learned_potentials": {"cell_angstrom": [10.5, 10.5, 30.0], "elements": "O O Si O O O O O O Si Si O Si Si Si O O O Si O O O Si O O O Si Si O O Si O O O Si O Si O O Si O O O O O Si O Si O Si Si O O Si Si Si O O O O O Si O O O O Si Si O O O O Hf Hf O Hf O O Hf O Hf O O Hf Hf O Hf O Hf O O O O O O Hf O O O O O Hf O Hf O O Hf Hf O O Hf O O O O O O O O O Hf O O O O Hf O O Hf Hf Hf O O Hf O Hf Hf O O O O O Hf O O O O Ta In Ta Ta O O O O O O Ta Ta In O O O O Ta O O O O O", "tags": "10000100011111010100010000011110100100011101110110011100100100010010101011121212111122212122221111112211112121212221212212112212111122222222112211111111111111111111111111", "positions_angstrom": [[5.171, 4.185, 10.372], [2.27, 1.735, 8.589], [4.449, 5.534, 6.391], [8.019, 7.15, 5.399], [8.524, 3.012, 6.623], [0.173, 4.997, 10.719], [5.318, 6.712, 5.65], [0.569, 9.319, 8.839], [6.514, 10.289, 7.889], [3.095, 0.815, 9.651], [8.471, 8.579, 14.183], [5.827, 8.973, 9.972], [1.063, 1.467, 11.851], [3.296, 2.099, 13.683], [6.81, 8.898, 8.706], [1.709, 2.236, 13.147], [5.598, 1.404, 6.026], [8.346, 9.015, 9.331], [6.651, 0.181, 6.291], [6.735, 7.722, 7.597], [9.37, 0.597, 8.042], [6.108, 1.054, 14.179], [8.494, 4.187, 7.736], [1.124, 5.967, 8.514], [9.398, 8.479, 7.09], [2.342, 7.92, 7.368], [1.857, 1.486, 7.001], [9.874, 3.659, 10.354], [2.279, 0.824, 11.023], [9.683, 7.989, 13.228], [7.963, 3.273, 12.614], [7.057, 4.287, 8.436], [0.268, 7.556, 10.567], [2.818, 5.676, 6.297], [5.484, 4.293, 8.781], [1.825, 6.153, 13.717], [4.62, 2.615, 6.524], [8.17, 0.663, 5.854], [8.886, 5.684, 7.32], [5.407, 10.292, 10.864], [0.038, 0.186, 12.064], [4.581, 9.736, 12.119], [1.88, 10.378, 6.769], [1.669, 0.862, 19.026], [0.262, 2.441, 10.874], [1.076, 6.194, 10.16], [4.791, 5.529, 7.987], [3.021, 6.17, 12.604], [6.661, 0.604, 11.47], [1.972, 9.331, 8.003], [1.638, 6.504, 7.048], [8.464, 3.644, 11.132], [9.182, 9.652, 15.118], [4.971, 3.809, 11.954], [9.27, 1.555, 6.719], [6.573, 7.714, 5.977], [2.451, 6.246, 11.044], [0.367, 1.914, 6.442], [4.869, 4.063, 5.792], [4.202, 2.432, 12.356], [4.868, 2.918, 8.125], [9.285, 6.987, 6.437], [3.149, 9.836, 8.995], [6.424, 3.752, 12.675], [9.59, 3.572, 8.764], [6.321, 9.27, 5.504], [7.121, 0.545, 13.024], [9.541, 9.507, 8.346], [3.346, 0.543, 14.129], [3.066, 2.214, 6.204], [3.996, 4.89, 12.631], [0.346, 6.641, 6.046], [4.642, 4.401, 20.491], [8.363, 9.632, 20.503], [8.375, 0.342, 18.866], [3.108, 0.664, 23.064], [6.713, 8.454, 20.281], [8.357, 9.756, 22.585], [3.549, 1.616, 19.262], [6.606, 7.351, 24.598], [8.816, 10.382, 16.879], [6.707, 0.509, 20.94], [10.158, 0.322, 20.979], [4.421, 4.146, 16.771], [10.107, 5.912, 23.075], [3.103, 4.538, 24.549], [8.361, 3.247, 24.172], [5.941, 5.484, 16.551], [4.859, 8.499, 24.169], [3.563, 0.472, 16.92], [1.359, 7.028, 22.783], [4.856, 1.782, 22.778], [4.858, 7.03, 22.78], [3.105, 9.788, 24.532], [2.188, 8.654, 14.953], [6.695, 1.528, 18.766], [9.908, 8.299, 20.307], [1.229, 6.025, 19.06], [1.061, 8.854, 18.541], [7.882, 3.203, 19.497], [10.106, 7.35, 24.598], [3.108, 5.911, 23.075], [0.291, 3.355, 19.164], [1.315, 9.852, 20.361], [2.931, 3.196, 20.492], [5.308, 2.684, 19.775], [6.607, 5.914, 23.072], [0.977, 2.304, 17.681], [10.111, 2.097, 24.592], [9.996, 5.339, 20.973], [8.358, 8.502, 24.17], [0.373, 6.836, 16.514], [8.362, 4.506, 22.592], [1.362, 1.782, 22.773], [1.353, 9.753, 22.585], [8.65, 8.317, 17.532], [6.61, 9.794, 24.541], [5.074, 0.252, 19.001], [4.863, 9.754, 22.586], [10.112, 4.54, 24.55], [1.336, 4.519, 20.41], [3.108, 2.094, 24.598], [6.551, 5.39, 20.882], [6.694, 0.213, 16.829], [4.853, 4.504, 22.593], [4.857, 3.247, 24.174], [5.564, 2.384, 17.132], [6.608, 4.54, 24.543], [7.571, 6.529, 16.737], [5.068, 9.489, 20.543], [10.212, 7.334, 18.552], [3.094, 5.728, 20.954], [8.356, 7.031, 22.781], [10.109, 0.662, 23.065], [6.607, 2.1, 24.594], [1.358, 8.497, 24.17], [6.607, 0.665, 23.067], [3.11, 7.348, 24.601], [10.107, 9.792, 24.54], [8.359, 1.782, 22.779], [3.166, 0.411, 20.961], [4.354, 5.163, 18.646], [1.36, 3.246, 24.171], [1.358, 4.502, 22.59], [8.861, 4.012, 13.75], [8.723, 4.979, 16.426], [0.535, 3.356, 15.953], [9.267, 3.494, 15.536], [2.005, 9.65, 16.846], [5.122, 0.794, 15.837], [8.254, 4.807, 20.269], [3.012, 7.675, 17.03], [2.009, 8.82, 12.456], [8.258, 1.72, 13.027], [4.018, 7.326, 13.178], [2.866, 2.934, 17.785], [2.928, 5.22, 16.06], [1.966, 6.751, 15.61], [3.756, 9.133, 13.736], [3.145, 6.877, 18.922], [4.653, 0.961, 10.011], [3.997, 2.731, 15.045], [8.605, 2.018, 16.41], [3.345, 8.524, 20.099], [0.315, 8.805, 11.99], [8.45, 5.998, 18.812], [7.524, 9.485, 13.221], [4.96, 9.369, 15.138], [0.298, 0.5, 16.869], [7.724, 7.399, 14.977]]}, "structure_after_r2SCAN": {"cell_angstrom": [10.5, 10.5, 30.0], "elements": "O O Si O O O O O O Si Si O Si Si Si O O O Si O O O Si O O O Si Si O O Si O O O Si O Si O O Si O O O O O Si O Si O Si Si O O Si Si Si O O O O O Si O O O O Si Si O O O O Hf Hf O Hf O O Hf O Hf O O Hf Hf O Hf O Hf O O O O O O Hf O O O O O Hf O Hf O O Hf Hf O O Hf O O O O O O O O O Hf O O O O Hf O O Hf Hf Hf O O Hf O Hf Hf O O O O O Hf O O O O Ta In Ta Ta O O O O O O Ta Ta In O O O O Ta O O O O O", "tags": "10000100011111010100010000011110100100011101110110011100100100010010101011121212111122212122221111112211112121212221212212112212111122222222112211111111111111111111111111", "positions_angstrom": [[5.163, 4.18, 10.361], [2.27, 1.735, 8.589], [4.449, 5.534, 6.391], [8.019, 7.15, 5.399], [8.524, 3.012, 6.623], [0.178, 4.953, 10.727], [5.318, 6.712, 5.65], [0.569, 9.319, 8.839], [6.514, 10.289, 7.889], [3.079, 0.809, 9.652], [8.406, 8.482, 14.078], [5.799, 8.947, 9.943], [1.005, 1.403, 11.821], [3.244, 2.026, 13.605], [6.81, 8.898, 8.706], [1.651, 2.162, 13.12], [5.598, 1.404, 6.026], [8.344, 9.02, 9.33], [6.651, 0.181, 6.291], [6.735, 7.722, 7.597], [9.37, 0.597, 8.042], [6.088, 0.94, 14.085], [8.494, 4.187, 7.736], [1.124, 5.967, 8.514], [9.398, 8.479, 7.09], [2.342, 7.92, 7.368], [1.857, 1.486, 7.001], [9.856, 3.633, 10.354], [2.235, 0.778, 11.003], [9.679, 7.896, 13.202], [7.93, 3.202, 12.58], [7.057, 4.287, 8.436], [0.219, 7.504, 10.52], [2.818, 5.676, 6.297], [5.484, 4.293, 8.781], [1.788, 6.094, 13.621], [4.62, 2.615, 6.524], [8.17, 0.663, 5.854], [8.886, 5.684, 7.32], [5.384, 10.273, 10.824], [-0.016, 0.128, 12.03], [4.555, 9.706, 12.063], [1.88, 10.378, 6.769], [1.597, 0.695, 18.887], [0.224, 2.392, 10.848], [1.056, 6.158, 10.148], [4.791, 5.529, 7.987], [3.0, 6.11, 12.54], [6.66, 0.575, 11.389], [1.972, 9.331, 8.003], [1.638, 6.504, 7.048], [8.436, 3.608, 11.109], [9.04, 9.595, 15.021], [4.938, 3.749, 11.921], [9.27, 1.555, 6.719], [6.573, 7.714, 5.977], [2.455, 6.211, 10.98], [0.367, 1.914, 6.442], [4.869, 4.063, 5.792], [4.14, 2.376, 12.279], [4.868, 2.918, 8.125], [9.285, 6.987, 6.437], [3.149, 9.836, 8.995], [6.382, 3.648, 12.647], [9.59, 3.572, 8.764], [6.321, 9.27, 5.504], [7.119, 0.462, 12.941], [9.541, 9.507, 8.346], [3.318, 0.472, 14.048], [3.066, 2.214, 6.204], [3.962, 4.822, 12.601], [0.346, 6.641, 6.046], [4.545, 4.277, 20.398], [8.246, 9.485, 20.404], [8.259, 0.204, 18.784], [2.988, 0.491, 22.964], [6.591, 8.319, 20.144], [8.238, 9.582, 22.485], [3.446, 1.5, 19.215], [6.487, 7.177, 24.499], [8.724, 10.282, 16.802], [6.587, 0.352, 20.851], [10.05, 0.177, 20.872], [4.33, 4.052, 16.708], [9.988, 5.738, 22.975], [2.984, 4.364, 24.449], [8.241, 3.074, 24.072], [5.838, 5.398, 16.465], [4.739, 8.325, 24.07], [3.503, 0.358, 16.781], [1.239, 6.854, 22.683], [4.737, 1.609, 22.679], [4.738, 6.856, 22.681], [2.986, 9.614, 24.432], [2.154, 8.574, 14.864], [6.598, 1.415, 18.645], [9.797, 8.162, 20.195], [1.116, 5.876, 18.956], [0.956, 8.709, 18.437], [7.79, 3.075, 19.387], [9.986, 7.176, 24.498], [2.988, 5.737, 22.976], [0.215, 3.2, 19.061], [1.202, 9.711, 20.252], [2.839, 3.069, 20.418], [5.212, 2.584, 19.642], [6.487, 5.741, 22.972], [0.906, 2.172, 17.571], [9.992, 1.924, 24.492], [9.888, 5.191, 20.868], [8.238, 8.328, 24.07], [0.319, 6.763, 16.412], [8.243, 4.333, 22.492], [1.242, 1.608, 22.673], [1.234, 9.58, 22.485], [8.563, 8.201, 17.421], [6.49, 9.62, 24.442], [4.968, 0.143, 18.903], [4.743, 9.581, 22.486], [9.993, 4.366, 24.45], [1.225, 4.373, 20.314], [2.988, 1.921, 24.499], [6.44, 5.245, 20.781], [6.612, 0.135, 16.746], [4.734, 4.33, 22.493], [4.737, 3.073, 24.074], [5.496, 2.298, 17.011], [6.488, 4.367, 24.444], [7.46, 6.454, 16.627], [4.963, 9.36, 20.434], [10.1, 7.193, 18.448], [2.975, 5.587, 20.85], [8.237, 6.857, 22.681], [9.99, 0.489, 22.966], [6.488, 1.927, 24.495], [1.238, 8.324, 24.07], [6.488, 0.491, 22.967], [2.99, 7.174, 24.501], [9.987, 9.618, 24.44], [8.239, 1.608, 22.679], [3.05, 0.277, 20.867], [4.237, 5.045, 18.556], [1.241, 3.073, 24.071], [1.238, 4.329, 22.49], [8.802, 3.952, 13.717], [8.645, 4.926, 16.354], [0.451, 3.268, 15.885], [9.176, 3.41, 15.505], [1.929, 9.544, 16.774], [5.045, 0.736, 15.731], [8.146, 4.676, 20.165], [2.963, 7.565, 16.943], [1.968, 8.76, 12.384], [8.25, 1.646, 12.979], [4.001, 7.263, 13.092], [2.787, 2.802, 17.694], [2.842, 5.103, 15.953], [1.916, 6.664, 15.528], [3.73, 9.058, 13.67], [3.017, 6.755, 18.839], [4.636, 0.963, 9.994], [3.954, 2.644, 14.958], [8.52, 1.942, 16.408], [3.223, 8.405, 20.009], [0.27, 8.749, 11.948], [8.33, 5.886, 18.718], [7.516, 9.386, 13.05], [4.937, 9.27, 15.052], [0.206, 0.377, 16.75], [7.637, 7.301, 14.848]]}, "run_times": ["melt and quench of 2 cells with the learned potential PET-MAD, 64 runs (170 atoms): 2,376 to 5,275 s each on 4 vCPUs (AMD EPYC, Intel Xeon).", "r²SCAN relaxation, 128 runs (170 atoms): 103 to 959 s each on 16 vCPUs (AMD EPYC, Intel Xeon).", "HSE06 single point, 4 runs (170 atoms): 453 to 756 s each on 16 vCPUs (AMD EPYC, Intel Xeon)."]}